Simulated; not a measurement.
{"formula": "Mn2Al3Si3O11(OH)3", "space_group": "P2_1/m", "property": "the elastic constants, and the bulk, shear and Young's moduli", "method": {"name": "small strains, starting from the crystal as relaxed in vdW-DF3-opt2", "program": "VASP 6.6.1", "run_in": "vdW-DF3-opt2", "as_run": ["VASP strained the relaxed crystal, in vdW-DF3-opt2."], "in_general": "The cell is strained slightly along each independent direction, its atoms are relaxed, and the elastic constants are read from the stresses, in the ground state's own method and magnetic order. The moduli are Hill's means for a dense polycrystal at 0 K. They say how a perfect crystal gives at first, and nothing of when it yields or breaks. Our DFT code, VASP or ABINIT gives the forces and stresses, and our own scripts fit the constants to them. Outside our DFT code they also relax the atoms, and they correct VASP's stress for its cutoff.", "caveats": ["This is ideal sursassite. The mineral also holds some Ca, Mg and Fe."]}, "notes": ["VASP strained the relaxed crystal, in vdW-DF3-opt2."], "values": {"bulk_modulus_in_GPa": 139, "shear_modulus_in_GPa": 78, "Young's_modulus_in_GPa": 198}, "structure": {"cell": {"a": 8.662, "b": 5.768, "c": 9.686, "beta": 109.08}, "sites": [["Mn", "2e", 0.2472, 0.25, 0.3285], ["Mn", "2e", 0.3342, 0.25, 0.6878], ["Al", "2a", 0, 0, 0], ["Al", "2b", 0.5, 0, 0], ["Al", "2c", 0, 0, 0.5], ["H", "2e", 0.0554, 0.25, 0.736], ["H", "2e", 0.2108, 0.25, 0.9703], ["H", "2e", 0.4461, 0.25, 0.1781], ["Si", "2e", 0.655, 0.25, 0.4871], ["Si", "2e", 0.707, 0.25, 0.8052], ["Si", "2e", 0.8066, 0.25, 0.1947], ["O", "2e", 0.0591, 0.25, 0.6323], ["O", "2e", 0.0893, 0.25, 0.9233], ["O", "2e", 0.4106, 0.25, 0.0671], ["O", "2e", 0.4907, 0.25, 0.349], ["O", "2e", 0.5722, 0.25, 0.8941], ["O", "2e", 0.5876, 0.25, 0.6313], ["O", "2e", 0.9105, 0.25, 0.0801], ["O", "2e", 0.9511, 0.25, 0.3605], ["O", "4f", 0.1845, 0.5147, 0.1702], ["O", "4f", 0.2291, 0.5124, 0.5009], ["O", "4f", 0.3095, 0.5208, 0.8309]], "relaxed_in": "vdW-DF3-opt2", "starting_structure": "a measured one from the Crystallography Open Database"}, "notes_on_the_results": {"notes": ["Elastic constants in GPa (atoms relaxed under strains of about 1%, x along a and y in the plane of a and b): C₁₁ = 223, C₁₂ = 90.9, C₁₃ = 84.6, C₂₂ = 285, C₂₃ = 68.1, C₃₃ = 272, C₄₄ = 59.9, C₅₅ = 79.1, C₆₆ = 86.8, C₁₅ = 21.6, C₂₅ = 14.8, C₃₅ = −1.2, C₄₆ = 15.4.", "A polycrystal, by Hill's mean: bulk modulus 139 GPa, shear modulus 78.3 GPa, Young's modulus 198 GPa, Poisson's ratio 0.26."]}, "run_times": {"this_calculation": ["The learned potential PET-OMat, finite-difference Hessian to precondition DFT's relaxation, 9 runs (50 atoms): 18 to 24 s each on 4 vCPUs (Intel Xeon), summing to 3.1 min.", "VASP, vdW-DF3-opt2 relaxation in a fixed cell for the elastic constants, 9 runs (50 atoms, 50 k-points, spin-polarised): from 22 min (3 steps) to 50 min (4 steps) on 32 vCPUs, summing to 5.5 h.", "Together these used 175 vCPU-hours."]}}